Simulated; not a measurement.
{"material": "amorphous SiO₂/largely crystalline HfO₂ with an oxide layer of 75% Po and 25% Ra", "family": "dipole layers between amorphous silica and largely crystalline hafnia", "design": {"dopant": "Ra", "codopant": "Po", "share": 75}, "added_cations_1e14_per_cm2": {"Po": 5.44, "Ra": 1.81}, "method": "Learned potentials made this structure. NEP89 quenched the two films, and PET-MAD relaxed them, and then, with every mass set to 25 u, melted the middle of the stack at 5000 K, held it at 3200 K for 4.5 ps, cooled it to 1400 K in 9 ps and then to 100 K, and relaxed it. r²SCAN at 500 eV (PAW, Γ point, dipole correction) then relaxed it for up to 12 steps, towards 0.12 eV/Å. Atoms tagged 0 stayed where the potentials put them, and those tagged 2 moved as one body. The undoped stacks' and crystalline oxides' values were calculated beforehand in the DFT code, with the same PAW files. A threshold shift is the vacuum step of a blank, which is the same stack with a layer of HfO₂, less this stack's.", "check_against_measurements": "This method missed its check: for six elements, differences between mean shifts were 0.32 V off, where 0.25 was allowed and predicting no change gives 0.44. That supports a large change's direction, and not its size. The other quantities are unchecked. No measured shift was compared for Po. No measured shift was compared for Ra.", "limits": "There is no silicon channel, gate metal or fixed charge, and the layer was put at the interface by hand. The potentials have no explicit long-range electrostatics. PET-MAD's energies favour large dipoles more than r²SCAN's do, so it probably exaggerates differences between layers. The slab's free faces can set its gap. The melt's height is fixed by an assumed volume for each oxide, which the added thickness mostly repeats.", "note": "This is one small glass. Its step scatters from glass to glass by 0.6 to 1.2 V, depending on the layer, so only the mean of many is a prediction. A state's shares are as the DFT code divides it among the atoms, and another division would give other shares.", "zero_of_the_shifts": "The blank only adds HfO₂ to HfO₂, which should shift nothing, yet its vacuum step lies 0.26 ± 0.05 V from that of the stack with no layer, for an unknown cause. So the zero of these shifts is unsure by about that much, and those from the blank were mostly more negative than the measured ones.", "threshold_shift_of_all_cells_V": {"mean": -1.266, "standard_error": 0.074, "cells": 126, "mean_from_the_stack_with_no_layer": -0.997}, "r2SCAN": {"vacuum_step_hafnia_less_silica_eV": 0.043, "slab_gap_eV": 2.193, "highest_filled_state_shares": {"O": 0.94, "Si": 0.0, "Hf": 0.04, "Po": 0.0, "Ra": 0.01}, "lowest_empty_state_shares": {"O": 0.46, "Si": 0.03, "Hf": 0.0, "Po": 0.51, "Ra": 0.0}, "threshold_shift_V": -1.394, "largest_force_left_eV_per_angstrom": 0.729, "dopants": {"Po": {"effective_coordination_number": 3.35, "oxygen_bond_angstrom": 2.061, "share_of_its_oxygens_on_Si": 0.5, "share_of_its_oxygens_on_Hf": 0.39}, "Ra": {"effective_coordination_number": 8.01, "oxygen_bond_angstrom": 2.901, "share_of_its_oxygens_on_Si": 0.06, "share_of_its_oxygens_on_Hf": 0.88}}, "Si_O_Si_bridges": 38, "oxygens_on_one_Si": 20, "O_O_bonds": 0}, "structure_from_the_learned_potentials": {"cell_angstrom": [10.5, 10.5, 29.0], "elements": "O O O O Si O O Si O Si O Si O O O O O Si Si O O Si Si Si O Si O O O Si O O O Si Si O O O Si O Si O O Si O Si O O Si O O O O O Si O O O O O O Si O Si Si O O O Si O O Si O O Hf O O O O O Hf O Hf Hf O O O Hf Hf O Hf Hf O O Hf Hf O O O O O O O O O Hf O O Hf Hf O O O O O O O Hf O O O Hf Hf Hf O Hf Hf O O O Hf O O O Hf O O O Hf O Hf O Hf O O Po Ra Po O O Ra Po O O O O Po O O O O O O Po Po O", "tags": "1110101011001110101010100111111101010000011100000000000110011100111100011122121222121121222221111111221212212122121121211121112222122112211121221111111111111111111111", "positions_angstrom": [[9.443, 3.8, 16.303], [9.105, 0.158, 10.933], [3.113, 9.148, 8.909], [5.884, 2.443, 5.301], [2.644, 1.828, 15.645], [0.564, 1.267, 5.216], [8.495, 7.316, 15.655], [8.22, 1.629, 8.101], [9.154, 6.045, 8.98], [2.738, 7.014, 10.902], [4.979, 0.571, 7.066], [3.121, 4.092, 7.484], [5.333, 0.695, 18.694], [6.744, 8.879, 15.105], [5.531, 6.336, 14.313], [8.508, 2.124, 5.061], [4.052, 2.332, 16.302], [9.2, 8.319, 5.678], [1.581, 8.562, 8.779], [8.0, 7.351, 5.072], [5.652, 0.649, 9.81], [5.835, 0.018, 8.319], [2.896, 4.254, 12.419], [1.862, 1.843, 8.578], [3.276, 1.653, 5.432], [4.314, 8.052, 8.755], [8.255, 2.322, 9.56], [3.457, 4.647, 8.994], [3.403, 4.479, 13.919], [9.052, 2.264, 15.942], [7.622, 4.717, 10.7], [1.64, 7.206, 9.71], [7.012, 6.582, 7.349], [8.442, 6.133, 10.452], [3.934, 6.487, 5.97], [2.544, 8.123, 12.115], [9.583, 1.3, 7.298], [5.411, 6.386, 5.276], [4.66, 1.943, 6.25], [0.157, 7.94, 5.029], [6.974, 6.236, 5.748], [0.479, 9.504, 9.451], [3.224, 2.092, 9.521], [0.123, 0.217, 10.506], [1.915, 0.639, 7.486], [9.534, 1.0, 5.694], [1.792, 3.168, 7.616], [2.84, 7.321, 5.111], [8.152, 7.243, 8.309], [7.395, 0.229, 7.913], [2.162, 9.77, 5.225], [4.149, 7.168, 7.412], [7.429, 4.682, 5.429], [3.195, 5.057, 6.196], [1.643, 8.293, 5.608], [5.743, 3.337, 9.557], [7.559, 7.486, 9.864], [9.048, 9.944, 5.427], [7.467, 2.858, 7.343], [1.772, 3.055, 12.359], [4.102, 3.648, 11.465], [7.142, 3.217, 10.348], [4.41, 3.12, 7.34], [1.981, 0.748, 5.841], [4.168, 3.432, 9.849], [0.71, 1.553, 9.679], [5.652, 8.917, 8.496], [9.271, 9.742, 15.568], [7.337, 3.072, 5.735], [9.196, 7.953, 7.281], [1.437, 8.235, 7.205], [8.033, 8.922, 16.153], [2.765, 6.158, 19.021], [9.991, 8.289, 17.787], [2.214, 0.426, 23.543], [0.461, 6.825, 23.968], [0.165, 0.044, 18.857], [2.217, 9.673, 21.959], [5.015, 0.272, 12.591], [5.714, 9.68, 21.956], [9.213, 0.427, 23.541], [5.714, 7.153, 22.156], [9.026, 9.271, 19.427], [5.714, 0.43, 23.54], [10.26, 1.36, 16.591], [5.355, 8.11, 18.262], [5.714, 1.903, 22.15], [1.885, 5.016, 15.585], [7.465, 8.267, 22.439], [7.464, 4.384, 23.913], [5.713, 5.679, 23.544], [0.465, 3.012, 22.441], [3.965, 4.384, 23.916], [8.476, 5.544, 18.639], [9.274, 4.199, 19.886], [2.169, 4.486, 19.876], [9.279, 2.62, 18.632], [7.652, 1.841, 16.627], [1.074, 0.1, 11.883], [1.638, 3.058, 15.443], [0.464, 4.382, 23.913], [9.214, 7.148, 22.147], [5.712, 3.25, 18.254], [7.467, 6.827, 23.966], [6.703, 5.326, 16.642], [7.465, 3.017, 22.439], [2.214, 7.145, 22.153], [0.363, 5.57, 19.836], [3.963, 8.265, 22.443], [0.458, 9.851, 16.685], [7.464, 9.635, 23.914], [0.462, 9.632, 23.91], [7.47, 8.229, 20.289], [2.214, 1.896, 22.152], [2.334, 6.847, 14.697], [3.843, 3.344, 20.229], [3.962, 6.825, 23.971], [0.959, 7.015, 18.543], [9.215, 1.898, 22.152], [2.435, 5.601, 11.633], [0.499, 8.381, 20.253], [8.72, 5.526, 16.7], [3.963, 3.016, 22.441], [5.852, 9.413, 19.574], [0.57, 3.06, 20.293], [2.171, 9.667, 19.813], [2.213, 5.676, 23.545], [5.713, 4.431, 21.958], [3.963, 1.576, 23.967], [3.965, 9.634, 23.916], [0.706, 1.935, 18.43], [7.463, 1.577, 23.965], [9.211, 9.676, 21.956], [9.071, 2.363, 14.287], [4.014, 2.241, 18.435], [9.215, 4.425, 21.955], [0.464, 1.574, 23.971], [0.54, 5.891, 16.882], [7.231, 1.953, 18.63], [2.155, 3.38, 18.152], [9.214, 5.678, 23.539], [2.5, 1.047, 19.388], [0.465, 8.262, 22.438], [2.216, 4.424, 21.96], [2.044, 8.747, 17.97], [9.496, 4.098, 13.149], [4.16, 8.649, 16.134], [1.043, 7.831, 13.569], [2.891, 0.998, 14.244], [2.115, 0.762, 16.781], [5.703, 5.726, 19.321], [2.863, 1.146, 12.22], [3.948, 8.86, 20.323], [0.419, 5.223, 14.034], [8.069, 5.123, 14.281], [7.502, 3.252, 20.307], [6.74, 0.323, 11.573], [6.951, 2.377, 11.75], [7.691, 9.235, 17.69], [9.117, 6.349, 11.895], [3.8, 5.28, 16.408], [7.723, 0.29, 19.687], [1.404, 9.236, 14.985], [5.302, 4.441, 15.385], [7.335, 7.109, 13.846], [4.212, 7.212, 10.173]]}, "structure_after_r2SCAN": {"cell_angstrom": [10.5, 10.5, 29.0], "elements": "O O O O Si O O Si O Si O Si O O O O O Si Si O O Si Si Si O Si O O O Si O O O Si Si O O O Si O Si O O Si O Si O O Si O O O O O Si O O O O O O Si O Si Si O O O Si O O Si O O Hf O O O O O Hf O Hf Hf O O O Hf Hf O Hf Hf O O Hf Hf O O O O O O O O O Hf O O Hf Hf O O O O O O O Hf O O O Hf Hf Hf O Hf Hf O O O Hf O O O Hf O O O Hf O Hf O Hf O O Po Ra Po O O Ra Po O O O O Po O O O O O O Po Po O", "tags": "1110101011001110101010100111111101010000011100000000000110011100111100011122121222121121222221111111221212212122121121211121112222122112211121221111111111111111111111", "positions_angstrom": [[9.42, 3.946, 15.958], [8.994, 0.15, 10.697], [3.114, 9.14, 8.926], [5.884, 2.443, 5.301], [2.496, 1.856, 15.302], [0.564, 1.267, 5.216], [8.482, 7.41, 15.112], [8.22, 1.629, 8.101], [9.151, 5.983, 8.849], [2.749, 6.97, 10.862], [4.979, 0.571, 7.066], [3.121, 4.092, 7.484], [5.265, 1.02, 18.428], [6.818, 9.05, 14.394], [5.516, 6.333, 14.128], [8.508, 2.124, 5.061], [3.901, 2.364, 15.948], [9.2, 8.319, 5.678], [1.591, 8.533, 8.773], [8.0, 7.351, 5.072], [5.67, 0.674, 9.795], [5.835, 0.018, 8.319], [2.921, 4.199, 12.343], [1.862, 1.843, 8.578], [3.276, 1.653, 5.432], [4.32, 8.046, 8.757], [8.274, 2.376, 9.539], [3.464, 4.65, 8.98], [3.379, 4.37, 13.84], [8.969, 2.43, 15.574], [7.68, 4.745, 10.706], [1.663, 7.157, 9.652], [7.012, 6.582, 7.349], [8.572, 6.103, 10.363], [3.934, 6.487, 5.97], [2.528, 8.076, 12.046], [9.583, 1.3, 7.298], [5.411, 6.386, 5.276], [4.66, 1.943, 6.25], [0.157, 7.94, 5.029], [6.974, 6.236, 5.748], [0.454, 9.46, 9.387], [3.241, 2.095, 9.486], [0.039, 0.168, 10.42], [1.915, 0.639, 7.486], [9.534, 1.0, 5.694], [1.792, 3.168, 7.616], [2.84, 7.321, 5.111], [8.152, 7.243, 8.309], [7.395, 0.229, 7.913], [2.162, 9.77, 5.225], [4.149, 7.168, 7.412], [7.429, 4.682, 5.429], [3.195, 5.057, 6.196], [1.643, 8.293, 5.608], [5.779, 3.405, 9.498], [7.654, 7.477, 9.869], [9.048, 9.944, 5.427], [7.467, 2.858, 7.343], [1.792, 3.013, 12.135], [4.156, 3.619, 11.412], [7.155, 3.26, 10.327], [4.41, 3.12, 7.34], [1.981, 0.748, 5.841], [4.204, 3.434, 9.809], [0.713, 1.519, 9.656], [5.656, 8.917, 8.506], [9.402, 9.76, 14.897], [7.337, 3.072, 5.735], [9.196, 7.953, 7.281], [1.437, 8.235, 7.205], [8.074, 9.068, 15.471], [2.729, 6.285, 18.655], [9.957, 8.316, 17.313], [2.105, 0.608, 23.113], [0.352, 7.006, 23.537], [0.071, 0.166, 18.458], [2.108, 9.854, 21.529], [4.919, 0.33, 12.456], [5.606, 9.862, 21.525], [9.104, 0.609, 23.111], [5.605, 7.334, 21.726], [8.901, 9.369, 18.866], [5.605, 0.611, 23.11], [10.049, 1.401, 16.234], [5.343, 8.484, 17.844], [5.605, 2.084, 21.72], [2.025, 4.935, 15.525], [7.356, 8.448, 22.009], [7.356, 4.566, 23.482], [5.605, 5.861, 23.114], [0.356, 3.194, 22.011], [3.856, 4.565, 23.486], [8.552, 5.779, 18.264], [9.212, 4.373, 19.473], [2.076, 4.636, 19.469], [9.168, 2.776, 18.229], [7.495, 2.123, 16.173], [0.95, 0.042, 11.796], [1.471, 3.059, 15.08], [0.355, 4.564, 23.482], [9.106, 7.33, 21.716], [5.602, 3.484, 17.555], [7.358, 7.008, 23.536], [6.852, 5.506, 16.326], [7.356, 3.198, 22.008], [2.105, 7.327, 21.723], [0.329, 5.722, 19.52], [3.854, 8.446, 22.013], [0.384, 9.911, 16.273], [7.355, 9.816, 23.484], [0.354, 9.813, 23.48], [7.354, 8.44, 19.834], [2.105, 2.077, 21.721], [2.413, 6.765, 14.588], [3.796, 3.539, 19.756], [3.853, 7.007, 23.541], [0.938, 7.178, 18.22], [9.106, 2.08, 21.721], [2.448, 5.547, 11.56], [0.385, 8.533, 19.825], [8.9, 5.766, 16.347], [3.854, 3.197, 22.011], [5.72, 9.675, 19.247], [0.481, 3.2, 19.843], [2.03, 9.859, 19.403], [2.105, 5.857, 23.114], [5.604, 4.612, 21.527], [3.854, 1.757, 23.537], [3.856, 9.815, 23.486], [0.577, 2.056, 17.982], [7.354, 1.758, 23.534], [9.103, 9.857, 21.526], [9.066, 2.454, 13.936], [3.882, 2.408, 18.061], [9.106, 4.607, 21.525], [0.355, 1.755, 23.54], [0.562, 5.981, 16.595], [7.155, 2.16, 18.214], [2.015, 3.587, 17.653], [9.105, 5.86, 23.108], [2.394, 1.248, 18.957], [0.356, 8.443, 22.008], [2.107, 4.606, 21.53], [1.992, 8.886, 17.623], [9.605, 4.184, 12.933], [4.202, 8.693, 15.59], [1.057, 7.684, 13.514], [2.774, 0.937, 13.99], [1.926, 0.862, 16.458], [5.654, 5.986, 18.92], [2.737, 1.096, 11.993], [3.823, 9.041, 19.91], [0.462, 5.286, 13.918], [8.08, 5.111, 13.866], [7.361, 3.468, 19.82], [6.687, 0.413, 11.605], [6.902, 2.424, 11.715], [7.802, 9.44, 17.005], [9.428, 6.326, 11.682], [3.928, 5.277, 16.296], [7.643, 0.436, 19.107], [1.489, 9.178, 14.763], [5.477, 4.339, 15.495], [7.212, 7.037, 13.43], [4.235, 7.176, 10.147]]}, "run_times": ["melt and quench of 2 cells with the learned potential PET-MAD, 64 runs (166 atoms): 2,063 to 6,003 s each on 4 vCPUs (AMD EPYC, Intel Xeon).", "r²SCAN relaxation, 128 runs (166 atoms): 557 to 3,109 s each on 16 vCPUs (AMD EPYC, Intel Xeon).", "HSE06 single point, 4 runs (166 atoms): 847 to 1,569 s each on 16 vCPUs (AMD EPYC, Intel Xeon)."]}